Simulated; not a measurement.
{"material": "amorphous Sb₃₃Ge₁₄Te₅₃", "nominal_atomic_percent": {"Ge": 14.0, "Sb": 33.0, "Te": 53.0}, "how_its_cells_were_made": "A learned potential (a NEP) cooled 6 melts of about 100 atoms (starting temperature 1200 K) at 0.7 to 6.3 K/ps, under 0.3 GPa, and another, PET-MAD, annealed them. VASP, in r²SCAN+rVV10 without spin, then relaxed each glass's atoms and volume at 0 K. The melts were cooled under a load, which was chosen to bring six trial glasses near their measured densities. So fast a quench leaves more disorder than a real glass has, and the composition may really crystallise or unmix.", "remarks": ["Some of these results are doubtful; see the notes after them."], "cell": "Number 2 of 5. One cell's values scatter about the glass's.", "atoms_in_the_cell": {"Ge": 14, "Sb": 32, "Te": 52}, "structure": {"method": "A learned potential's quench, last relaxed in r²SCAN+rVV10 by our DFT code.", "cubic_cell_side_angstrom": 14.858, "positions_angstrom": {"Ge": [[4.59, 3.83, 0.27], [13.74, 10.98, 10.37], [3.14, 0.59, 13.25], [13.21, 10.38, 2.31], [3.46, 12.91, 12.8], [2.83, 10.82, 10.64], [8.45, 13.93, 12.67], [14.8, 2.77, 5.39], [0.54, 10.89, 14.16], [6.47, 12.01, 11.01], [1.75, 5.82, 6.86], [9.85, 14.24, 6.85], [8.92, 11.27, 10.34], [9.56, 10.11, 7.94]], "Sb": [[11.77, 2.18, 14.73], [4.05, 11.63, 7.2], [9.7, 1.54, 3.48], [8.48, 13.91, 4.5], [3.68, 10.39, 1.81], [8.05, 9.71, 4.35], [11.77, 4.06, 3.64], [14.09, 0.42, 6.58], [7.7, 2.41, 7.49], [1.73, 14.43, 9.65], [8.41, 6.57, 2.93], [12.85, 5.12, 10.38], [13.7, 6.95, 0.26], [5.97, 5.97, 6.67], [4.66, 3.2, 4.89], [11.17, 10.97, 13.87], [2.83, 9.3, 5.87], [12.51, 11.45, 5.09], [0.63, 3.79, 13.05], [9.42, 6.84, 11.27], [10.23, 4.88, 1.35], [1.02, 4.18, 2.77], [13.56, 0.36, 13.22], [5.29, 8.6, 12.68], [10.94, 14.74, 1.46], [3.99, 13.13, 4.62], [10.12, 6.17, 7.25], [0.12, 9.6, 6.96], [10.57, 1.35, 9.95], [3.38, 1.7, 7.03], [8.27, 2.77, 1.34], [6.56, 2.27, 11.93]], "Te": [[10.54, 8.49, 5.52], [5.75, 7.93, 4.58], [7.81, 7.4, 8.37], [13.16, 9.44, 12.51], [5.49, 1.22, 14.48], [13.45, 2.2, 2.24], [7.73, 8.15, 0.65], [2.82, 5.75, 4.44], [1.39, 12.6, 7.55], [8.68, 13.38, 0.41], [9.26, 3.88, 9.59], [2.5, 9.08, 12.74], [1.78, 5.51, 0.24], [1.0, 1.05, 14.86], [5.93, 0.55, 5.58], [10.78, 12.93, 11.55], [3.49, 7.19, 8.22], [1.11, 3.47, 7.82], [3.42, 2.25, 2.46], [5.03, 7.53, 0.63], [5.37, 3.4, 8.73], [11.4, 8.73, 1.12], [2.86, 2.68, 11.64], [11.5, 7.72, 9.52], [11.41, 5.38, 12.81], [8.18, 14.52, 8.89], [5.83, 11.79, 13.58], [4.59, 13.91, 10.16], [6.3, 4.57, 2.38], [2.43, 12.62, 0.57], [7.52, 11.34, 6.63], [13.33, 12.41, 0.49], [0.62, 12.8, 11.72], [6.74, 4.84, 13.11], [9.27, 1.66, 12.74], [0.55, 8.97, 1.39], [8.82, 9.46, 12.37], [11.4, 12.27, 7.7], [0.47, 6.06, 11.32], [1.57, 0.62, 4.86], [5.4, 9.79, 9.9], [1.77, 11.25, 3.89], [11.21, 1.62, 7.04], [4.99, 6.07, 11.31], [5.93, 11.84, 2.93], [13.63, 6.28, 3.09], [14.23, 6.84, 6.77], [0.75, 9.14, 9.65], [8.33, 4.54, 5.42], [12.97, 14.14, 4.28], [13.56, 2.07, 10.91], [10.24, 11.77, 3.41]]}}, "density": {"method": "The volume that VASP's r²SCAN+rVV10 gave after the learned potential's quench.", "known_error": "It was about 4% under the measured density in 32 chalcogenide glasses and films.", "g_per_cm3": 5.85}, "thermal_conductivity": {"method": "Calculated by the harmonic theory of Allen and Feldman, in r²SCAN+rVV10 without spin, by our plane-wave PAW DFT code. That relaxed the cell's atoms again at its volume, to 0.003 eV/Å, and found its force constants by perturbation theory, at 300 eV and Γ. They were interpolated to 4×4×4 wavevectors, with the long-ranged forces of the Born charges. A mode's diffusivity sums its couplings to the others by the heat flux, and we gave that sum's delta function a Gaussian's standard deviation of 0.29 meV, which is four spacings of the lower half of the modes. The modes have Bose–Einstein statistics, and the structure is frozen at every temperature. Anharmonicity, the long free paths of sound waves, any electrons' heat and a film's interfaces are left out.", "known_error": "It usually reads low, and it failed its check on changes. For about 35 chalcogenide glasses and films at room temperature, it gave a median of about 0.75 of the measured value, and 0.6 to 1.15 for eight in ten. Most bulk selenides read about 0.7, as did Ge₂Sb₂Te₅, the best-measured film, while one laboratory's films and two Te-rich glasses mostly read high. It followed the changes among bulk Ge–Ga–Se glasses, but among like tellurides it did worse than assuming none. Other temperatures are unchecked, and many such glasses soften or crystallise below 600 K.", "at_300_k_w_per_m_k": 0.169, "along_x_y_and_z_at_300_k_w_per_m_k": [0.174, 0.175, 0.158], "by_temperature_w_per_m_k": {"100 K": 0.157, "150 K": 0.164, "200 K": 0.167, "250 K": 0.168, "300 K": 0.169, "400 K": 0.169, "500 K": 0.17, "600 K": 0.17}}, "dielectric_response": {"method": "Perturbation theory in r²SCAN+rVV10 by our DFT code, on one shifted k-point, with the ions' part from the harmonic modes at Γ. One soft mode can dominate that part in a cell.", "known_error": "These weren't checked against measurements, and defect levels in a quenched cell's gap can inflate them. In 99 chalcogenide cells the electronic constant was a median 6% above that of a method in VASP, and the static one 9%. In this cell, the program warned that the k-points may be too few for this response.", "electronic_dielectric_constant": 29.4, "static_dielectric_constant": 66.9, "mean_born_charges_e": {"Ge": 2.31, "Sb": 3.09, "Te": -2.52}}, "notes_on_the_results": {"remarks": ["3 of the 6 melts showed Bragg peaks at first, and ended amorphous only when cooled again, faster.", "1 of the 6 melts ended with crystallites or stacked layers, and is left out."]}, "run_times": ["r²SCAN+rVV10 relaxation, perturbation theory with a field and Allen–Feldman sums in our DFT code (98 atoms): 1,170 s on 16 vCPUs (AMD EPYC)."]}